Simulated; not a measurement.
{"series": "dissociative adsorption, as the crystal changes (reaction: Ga(C₂H₅)₃(g) → Ga(C₂H₅)₂* + C₂H₅*; face: (111)-2×2 with adatoms; cover of the other sites: none; site: an adatom and the nearest rest atom)", "what_changes": "the crystal", "about": "These values are gathered from the members' own records, and the series may have further members that aren't given here. A pair of members is compared in the methods that have both. The methods disagree on it if two put it in opposite orders, each by more than any stated margin, and it's otherwise too close to tell if one is within that margin. Signs are counted likewise. A percentage is null where the mean size is within the margin. Agreement between methods doesn't show that they're right.", "quantities": [{"quantity": "the barrier from the lowest earlier minimum on the surface to the saddle, in eV", "methods_and_checks": ["Plane-wave PAW DFT on slabs in the DFT code, with no zero-point terms. A learned potential proposed the structures, r²SCAN+rVV10 converged them, and any other method is a single point on those. This sort of step missed our check against measurements. Against 3 measured activation energies of hydrides' and HCl's sticking on Si(001) and Ge(001), with zero-point terms added and the lowest of our mechanisms for each, r²SCAN+rVV10 was off by 0.33 eV on average (98% of their mean size), and too low in each. On the same structures the error was 0.26 eV (77%) in HSE06-D3(BJ), 0.21 eV (62%) in rev-vdW-DF2, 0.19 eV (57%) in RPBE. An apparent activation energy of sticking is only a rough measure of the saddle's energy from the gas. RPBE has no dispersion term, so can put a state that dispersion binds, as it does a large adsorbed molecule, far too high. The methods' agreement is therefore also counted without it."], "members": [{"member": "Ge, at an adatom and the nearest rest atom (bare Ge and bare Ge)", "note": "Its own record lists a doubt. In its lowest product a bond of the surface's own has opened. Its reaction energy is for the product in which Ga(C₂H₅)₂ goes to the Ge adatom and C₂H₅ to the Ge rest atom, and its other values are for a path on which Ga(C₂H₅)₂ goes to the Ge rest atom and C₂H₅ to the Ge adatom.", "r²SCAN+rVV10": 0.39, "HSE06-D3(BJ)": 0.42, "rev-vdW-DF2": 0.45, "RPBE": 0.36}, {"member": "Si, at an adatom and the nearest rest atom (bare Si and bare Si)", "r²SCAN+rVV10": 0.2, "HSE06-D3(BJ)": 0.21, "rev-vdW-DF2": 0.25, "RPBE": 0.08}], "agreement": {"margin": 0.03, "all methods but RPBE": {"on_each_member's_sign": {"agree": 2, "disagree": 0}, "on_each_pair's_order": {"agree": 1, "disagree": 0}}, "all methods": {"on_each_member's_sign": {"agree": 2, "disagree": 0}, "on_each_pair's_order": {"agree": 1, "disagree": 0}}, "HSE06-D3(BJ) against r²SCAN+rVV10": {"on_each_member's_sign": {"agree": 2, "disagree": 0}, "on_each_pair's_order": {"agree": 1, "disagree": 0}, "mean_difference": 0.02, "mean_absolute_difference_as_percent_of_the_mean_size": 6.8, "mean_absolute_difference_in_changes_between_members_as_percent_of_their_mean_size": 10.5}, "rev-vdW-DF2 against r²SCAN+rVV10": {"on_each_member's_sign": {"agree": 2, "disagree": 0}, "on_each_pair's_order": {"agree": 1, "disagree": 0}, "mean_difference": 0.055, "mean_absolute_difference_as_percent_of_the_mean_size": 18.6, "mean_absolute_difference_in_changes_between_members_as_percent_of_their_mean_size": 5.3}, "RPBE against r²SCAN+rVV10": {"on_each_member's_sign": {"agree": 2, "disagree": 0}, "on_each_pair's_order": {"agree": 1, "disagree": 0}, "mean_difference": -0.075, "mean_absolute_difference_as_percent_of_the_mean_size": 25.4, "mean_absolute_difference_in_changes_between_members_as_percent_of_their_mean_size": 47.4}}}, {"quantity": "the largest rise on the whole way from the reactants to the products, any desorption included, in eV", "methods_and_checks": ["Plane-wave PAW DFT on slabs in the DFT code, with no zero-point terms. A learned potential proposed the structures, r²SCAN+rVV10 converged them, and any other method is a single point on those. This sort of step missed our check against measurements. Against 3 measured activation energies of hydrides' and HCl's sticking on Si(001) and Ge(001), with zero-point terms added and the lowest of our mechanisms for each, r²SCAN+rVV10 was off by 0.33 eV on average (98% of their mean size), and too low in each. On the same structures the error was 0.26 eV (77%) in HSE06-D3(BJ), 0.21 eV (62%) in rev-vdW-DF2, 0.19 eV (57%) in RPBE. An apparent activation energy of sticking is only a rough measure of the saddle's energy from the gas. RPBE has no dispersion term, so can put a state that dispersion binds, as it does a large adsorbed molecule, far too high. The methods' agreement is therefore also counted without it."], "members": [{"member": "Ge, at an adatom and the nearest rest atom (bare Ge and bare Ge)", "note": "Its own record lists a doubt. In its lowest product a bond of the surface's own has opened. Its reaction energy is for the product in which Ga(C₂H₅)₂ goes to the Ge adatom and C₂H₅ to the Ge rest atom, and its other values are for a path on which Ga(C₂H₅)₂ goes to the Ge rest atom and C₂H₅ to the Ge adatom.", "r²SCAN+rVV10": 0.39, "HSE06-D3(BJ)": 0.42, "rev-vdW-DF2": 0.45, "RPBE": 0.57}, {"member": "Si, at an adatom and the nearest rest atom (bare Si and bare Si)", "r²SCAN+rVV10": 0.2, "HSE06-D3(BJ)": 0.21, "rev-vdW-DF2": 0.25, "RPBE": 0.08}], "agreement": {"margin": 0.03, "all methods but RPBE": {"on_each_member's_sign": {"agree": 2, "disagree": 0}, "on_each_pair's_order": {"agree": 1, "disagree": 0}}, "all methods": {"on_each_member's_sign": {"agree": 2, "disagree": 0}, "on_each_pair's_order": {"agree": 1, "disagree": 0}}, "HSE06-D3(BJ) against r²SCAN+rVV10": {"on_each_member's_sign": {"agree": 2, "disagree": 0}, "on_each_pair's_order": {"agree": 1, "disagree": 0}, "mean_difference": 0.02, "mean_absolute_difference_as_percent_of_the_mean_size": 6.8, "mean_absolute_difference_in_changes_between_members_as_percent_of_their_mean_size": 10.5}, "rev-vdW-DF2 against r²SCAN+rVV10": {"on_each_member's_sign": {"agree": 2, "disagree": 0}, "on_each_pair's_order": {"agree": 1, "disagree": 0}, "mean_difference": 0.055, "mean_absolute_difference_as_percent_of_the_mean_size": 18.6, "mean_absolute_difference_in_changes_between_members_as_percent_of_their_mean_size": 5.3}, "RPBE against r²SCAN+rVV10": {"on_each_member's_sign": {"agree": 2, "disagree": 0}, "on_each_pair's_order": {"agree": 1, "disagree": 0}, "mean_difference": 0.03, "mean_absolute_difference_as_percent_of_the_mean_size": 50.8, "mean_absolute_difference_in_changes_between_members_as_percent_of_their_mean_size": 157.9}}}, {"quantity": "the saddle's energy from the gas, in eV", "methods_and_checks": ["Plane-wave PAW DFT on slabs in the DFT code, with no zero-point terms. A learned potential proposed the structures, r²SCAN+rVV10 converged them, and any other method is a single point on those. This sort of step missed our check against measurements. Against 3 measured activation energies of hydrides' and HCl's sticking on Si(001) and Ge(001), with zero-point terms added and the lowest of our mechanisms for each, r²SCAN+rVV10 was off by 0.33 eV on average (98% of their mean size), and too low in each. On the same structures the error was 0.26 eV (77%) in HSE06-D3(BJ), 0.21 eV (62%) in rev-vdW-DF2, 0.19 eV (57%) in RPBE. An apparent activation energy of sticking is only a rough measure of the saddle's energy from the gas. RPBE has no dispersion term, so can put a state that dispersion binds, as it does a large adsorbed molecule, far too high. The methods' agreement is therefore also counted without it."], "members": [{"member": "Ge, at an adatom and the nearest rest atom (bare Ge and bare Ge)", "note": "Its own record lists a doubt. In its lowest product a bond of the surface's own has opened. Its reaction energy is for the product in which Ga(C₂H₅)₂ goes to the Ge adatom and C₂H₅ to the Ge rest atom, and its other values are for a path on which Ga(C₂H₅)₂ goes to the Ge rest atom and C₂H₅ to the Ge adatom.", "r²SCAN+rVV10": -0.79, "HSE06-D3(BJ)": -0.9, "rev-vdW-DF2": -0.58, "RPBE": 0.57}, {"member": "Si, at an adatom and the nearest rest atom (bare Si and bare Si)", "r²SCAN+rVV10": -1.17, "HSE06-D3(BJ)": -1.29, "rev-vdW-DF2": -1.08, "RPBE": 0.1}], "agreement": {"margin": 0.03, "all methods but RPBE": {"on_each_member's_sign": {"agree": 2, "disagree": 0}, "on_each_pair's_order": {"agree": 1, "disagree": 0}}, "all methods": {"on_each_member's_sign": {"agree": 0, "disagree": 2}, "on_each_pair's_order": {"agree": 1, "disagree": 0}}, "HSE06-D3(BJ) against r²SCAN+rVV10": {"on_each_member's_sign": {"agree": 2, "disagree": 0}, "on_each_pair's_order": {"agree": 1, "disagree": 0}, "mean_difference": -0.115, "mean_absolute_difference_as_percent_of_the_mean_size": 11.7, "mean_absolute_difference_in_changes_between_members_as_percent_of_their_mean_size": 2.6}, "rev-vdW-DF2 against r²SCAN+rVV10": {"on_each_member's_sign": {"agree": 2, "disagree": 0}, "on_each_pair's_order": {"agree": 1, "disagree": 0}, "mean_difference": 0.15, "mean_absolute_difference_as_percent_of_the_mean_size": 15.3, "mean_absolute_difference_in_changes_between_members_as_percent_of_their_mean_size": 31.6}, "RPBE against r²SCAN+rVV10": {"on_each_member's_sign": {"agree": 0, "disagree": 2}, "on_each_pair's_order": {"agree": 1, "disagree": 0}, "mean_difference": 1.31, "mean_absolute_difference_as_percent_of_the_mean_size": 134.2, "mean_absolute_difference_in_changes_between_members_as_percent_of_their_mean_size": 23.7}}}, {"quantity": "the adsorption energy, in eV", "methods_and_checks": ["Plane-wave PAW DFT on slabs in the DFT code, with no zero-point terms. A learned potential proposed the structures, r²SCAN+rVV10 converged them, and any other method is a single point on those. This sort of step missed our check against measurements. Against 3 measured activation energies of hydrides' and HCl's sticking on Si(001) and Ge(001), with zero-point terms added and the lowest of our mechanisms for each, r²SCAN+rVV10 was off by 0.33 eV on average (98% of their mean size), and too low in each. On the same structures the error was 0.26 eV (77%) in HSE06-D3(BJ), 0.21 eV (62%) in rev-vdW-DF2, 0.19 eV (57%) in RPBE. An apparent activation energy of sticking is only a rough measure of the saddle's energy from the gas. RPBE has no dispersion term, so can put a state that dispersion binds, as it does a large adsorbed molecule, far too high. The methods' agreement is therefore also counted without it."], "members": [{"member": "Ge, at an adatom and the nearest rest atom (bare Ge and bare Ge)", "note": "Its own record lists a doubt. In its lowest product a bond of the surface's own has opened. Its reaction energy is for the product in which Ga(C₂H₅)₂ goes to the Ge adatom and C₂H₅ to the Ge rest atom, and its other values are for a path on which Ga(C₂H₅)₂ goes to the Ge rest atom and C₂H₅ to the Ge adatom.", "r²SCAN+rVV10": -1.17, "HSE06-D3(BJ)": -1.32, "rev-vdW-DF2": -1.02, "RPBE": 0.21}, {"member": "Si, at an adatom and the nearest rest atom (bare Si and bare Si)", "r²SCAN+rVV10": -1.38, "HSE06-D3(BJ)": -1.5, "rev-vdW-DF2": -1.32, "RPBE": 0.03}], "agreement": {"margin": 0.03, "all methods but RPBE": {"on_each_member's_sign": {"agree": 2, "disagree": 0}, "on_each_pair's_order": {"agree": 1, "disagree": 0}}, "all methods": {"on_each_member's_sign": {"agree": 0, "disagree": 1, "too_close_to_tell": 1}, "on_each_pair's_order": {"agree": 1, "disagree": 0}}, "HSE06-D3(BJ) against r²SCAN+rVV10": {"on_each_member's_sign": {"agree": 2, "disagree": 0}, "on_each_pair's_order": {"agree": 1, "disagree": 0}, "mean_difference": -0.135, "mean_absolute_difference_as_percent_of_the_mean_size": 10.6, "mean_absolute_difference_in_changes_between_members_as_percent_of_their_mean_size": 14.3}, "rev-vdW-DF2 against r²SCAN+rVV10": {"on_each_member's_sign": {"agree": 2, "disagree": 0}, "on_each_pair's_order": {"agree": 1, "disagree": 0}, "mean_difference": 0.105, "mean_absolute_difference_as_percent_of_the_mean_size": 8.2, "mean_absolute_difference_in_changes_between_members_as_percent_of_their_mean_size": 42.9}, "RPBE against r²SCAN+rVV10": {"on_each_member's_sign": {"agree": 0, "disagree": 1, "too_close_to_tell": 1}, "on_each_pair's_order": {"agree": 1, "disagree": 0}, "mean_difference": 1.4, "mean_absolute_difference_as_percent_of_the_mean_size": 109.4, "mean_absolute_difference_in_changes_between_members_as_percent_of_their_mean_size": 14.3}}}, {"quantity": "the reaction energy, in eV", "methods_and_checks": ["Plane-wave PAW DFT on slabs in the DFT code, with no zero-point terms. A learned potential proposed the structures, r²SCAN+rVV10 converged them, and any other method is a single point on those. This sort of step missed our check against measurements. Against 3 measured activation energies of hydrides' and HCl's sticking on Si(001) and Ge(001), with zero-point terms added and the lowest of our mechanisms for each, r²SCAN+rVV10 was off by 0.33 eV on average (98% of their mean size), and too low in each. On the same structures the error was 0.26 eV (77%) in HSE06-D3(BJ), 0.21 eV (62%) in rev-vdW-DF2, 0.19 eV (57%) in RPBE. An apparent activation energy of sticking is only a rough measure of the saddle's energy from the gas. RPBE has no dispersion term, so can put a state that dispersion binds, as it does a large adsorbed molecule, far too high. The methods' agreement is therefore also counted without it."], "members": [{"member": "Ge, at an adatom and the nearest rest atom (bare Ge and bare Ge)", "note": "Its own record lists a doubt. In its lowest product a bond of the surface's own has opened. Its reaction energy is for the product in which Ga(C₂H₅)₂ goes to the Ge adatom and C₂H₅ to the Ge rest atom, and its other values are for a path on which Ga(C₂H₅)₂ goes to the Ge rest atom and C₂H₅ to the Ge adatom.", "r²SCAN+rVV10": -2.18, "HSE06-D3(BJ)": -2.42, "rev-vdW-DF2": -1.72, "RPBE": -0.53}, {"member": "Si, at an adatom and the nearest rest atom (bare Si and bare Si)", "r²SCAN+rVV10": -2.79, "HSE06-D3(BJ)": -3.09, "rev-vdW-DF2": -2.58, "RPBE": -1.62}], "agreement": {"margin": 0.03, "all methods but RPBE": {"on_each_member's_sign": {"agree": 2, "disagree": 0}, "on_each_pair's_order": {"agree": 1, "disagree": 0}}, "all methods": {"on_each_member's_sign": {"agree": 2, "disagree": 0}, "on_each_pair's_order": {"agree": 1, "disagree": 0}}, "HSE06-D3(BJ) against r²SCAN+rVV10": {"on_each_member's_sign": {"agree": 2, "disagree": 0}, "on_each_pair's_order": {"agree": 1, "disagree": 0}, "mean_difference": -0.27, "mean_absolute_difference_as_percent_of_the_mean_size": 10.9, "mean_absolute_difference_in_changes_between_members_as_percent_of_their_mean_size": 9.8}, "rev-vdW-DF2 against r²SCAN+rVV10": {"on_each_member's_sign": {"agree": 2, "disagree": 0}, "on_each_pair's_order": {"agree": 1, "disagree": 0}, "mean_difference": 0.335, "mean_absolute_difference_as_percent_of_the_mean_size": 13.5, "mean_absolute_difference_in_changes_between_members_as_percent_of_their_mean_size": 41.0}, "RPBE against r²SCAN+rVV10": {"on_each_member's_sign": {"agree": 2, "disagree": 0}, "on_each_pair's_order": {"agree": 1, "disagree": 0}, "mean_difference": 1.41, "mean_absolute_difference_as_percent_of_the_mean_size": 56.7, "mean_absolute_difference_in_changes_between_members_as_percent_of_their_mean_size": 78.7}}}]}